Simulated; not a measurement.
{"formula": "AlVO4", "space_group": "P-1", "property": "point defect", "of": {"defect": "Al on V's site", "site": ["V", "2i", 0.196, 0.1002, 0.8438]}, "method": {"name": "DD-RSH-CAM supercell at one k-point, with the atoms held where r²SCAN left them after a search in PBEsol, and corrected for its size", "program": "VASP 6.6.1, with our DFT code for the band gap and the permittivities, and pydefect 0.10.1 for the correction", "known_error": "This sort of defect wasn't checked systematically, but donors' levels deeper than 0.1 eV were 0.4 eV from measured ones on average, and anion vacancies' 0.2 eV."}, "notes": ["Only the nearest neighbours are listed, so longer bonds may be left out.", "The remaining notes are on the crystal's structure and ground state.", "In our tests on thirteen oxides of pentavalent V, the gap in r²SCAN was from 13% narrower than the measured one to 30% wider, and more often wider."], "caution": "Some of these results are doubtful; see the notes after them.", "structure": {"cell": {"a": 6.523, "b": 7.744, "c": 9.12, "alpha": 96.21, "beta": 107.21, "gamma": 101.43}, "sites": [["Al", "2i", 0.0372, 0.1926, 0.4924], ["Al", "2i", 0.2509, 0.8003, 0.0918], ["Al", "2i", 0.4609, 0.383, 0.7101], ["V", "2i", 0.0029, 0.4963, 0.7552], ["V", "2i", 0.196, 0.1002, 0.8438], ["V", "2i", 0.4831, 0.1997, 0.3751], ["O", "2i", 0.0426, 0.2007, 0.9255], ["O", "2i", 0.0492, 0.0233, 0.6427], ["O", "2i", 0.0492, 0.349, 0.3522], ["O", "2i", 0.1553, 0.3684, 0.6741], ["O", "2i", 0.1594, 0.5976, 0.9319], ["O", "2i", 0.2486, 0.6353, 0.2365], ["O", "2i", 0.2529, 0.7972, 0.5326], ["O", "2i", 0.2577, 0.935, 0.9342], ["O", "2i", 0.3546, 0.2267, 0.5239], ["O", "2i", 0.3582, 0.0093, 0.246], ["O", "2i", 0.4562, 0.2427, 0.8612], ["O", "2i", 0.4778, 0.3818, 0.2852]], "relaxed_in": "r²SCAN", "starting_structure": "a calculated one from the Materials Project"}, "values": {"host_band_gap_eV": 6.61, "stable_charges": null, "transition_levels": [{"charges": "+1/-1", "above_valence_band_eV": null, "below_conduction_band_eV": null}, {"charges": "-1/-2", "above_valence_band_eV": 3.7, "below_conduction_band_eV": 2.92}]}, "ground_state": {"method": "r²SCAN", "program": "our DFT code", "energy_above_hull_meV_per_atom": 0, "magnetic_order": "none"}, "notes_on_the_results": {"notes": ["Charges from +2 to −2 were calculated, in a supercell of 108 atoms whose images lie 10.7 Å apart. There, at one mean-value k-point, away from Γ, VASP relaxed 18 defect structures with PBEsol, and then, with r²SCAN, the best at each charge that the defect held. A relaxation stops, often at its first step in the second functional, once it is predicted to gain under 4 meV more in the first or 8 meV in the second, and that gain is counted. One that runs out of steps may have up to 50 meV left. The size correction (after Kumagai and Oba) uses a static permittivity of 7.8 to 9.4 by axis. Of three sites it is on the one that is lowest at a charge of −2, by 0.36 and 0.84 eV in PBEsol. Its other charges were started only there, and on another site its levels may differ.", "VASP then ran DD-RSH-CAM on five of the defect's structures and on the perfect cell, with the atoms held. Those are the states that were stable in r²SCAN or might become so, and the hybrid hasn't tested any other charge. The valence-band top is the perfect cell's highest level, moved by r²SCAN's step from its k-point to the true top, and the gap of 6.6 eV is DD-RSH-CAM's by our DFT code. DD-RSH-CAM's share of exact exchange falls from 100% at short range to 28% at long range, which is the inverse of the crystal's electronic permittivity, and is half way between at 0.3 Å. Where a band edge is made of d levels whose shell isn't full, DD-RSH-CAM's gap can be far too wide: by 1 to 3 eV in the monoxides from MnO to NiO (Liu et al., 2020, J. Phys.: Condens. Matter 32, 015502). In our tests it is 0.7 eV too wide in TiO₂, whose shell is empty, and in LiCoO₂, whose cobalt has no moment, it is 6.5 eV where HSE06 gives 4.2.", "At a charge of 0 it was run only without spin, between two states that have spin. So a lower state there may have been missed, and the level that skips it isn't settled.", "As the Fermi level rises through the gap, the defect's charge seems to go from +1 to −1, then −2. (+1/−1) isn't settled, and came out 2.92 eV above the valence-band top and 3.70 eV below the conduction-band bottom. It takes more than one electron at once, but there the charge 0 lies 0.09 eV higher, so near that a negative U isn't shown. (−1/−2) lies 3.70 eV above the valence-band top and 2.92 eV below the conduction-band bottom.", "Counting from the valence-band top, the study from r²SCAN's energies, in HSE06's gap of 4.7 eV, has (+1/−1) at 1.40 eV; (−1/−2) at 2.55 eV. That puts (+1/−1) 3.31 eV and (−1/−2) 2.16 eV below HSE06's conduction-band bottom.", "At a charge of −2, it has 4 O at 1.69 to 1.81 Å, where V had 4 O at 1.65 to 1.78 Å. At a charge of −1, with one unpaired electron and 86% of the atoms' spin on two O, it has 4 O at 1.72 to 1.77 Å, where V had 4 O at 1.65 to 1.78 Å. At a charge of +1, with one unpaired electron and 95% of the atoms' spin on two O, it has 5 O at 1.69 to 1.94 Å, where V had 4 O at 1.65 to 1.78 Å, and lies 0.5 Å off the site, and one O atom has moved 1.0 Å off its site.", "At a charge of −2, DD-RSH-CAM leaves a force of 1.6 eV/Å, net of any in the perfect cell, on an atom, so that state might gain up to some tenths of an eV by relaxing."]}, "run_times": {"this_property": ["Our DFT code, r²SCAN DFPT permittivity and Born charges with their ground state (36 atoms, 24 k-points, further k-points of its own for the field's response): 23 s on 16 vCPUs (AMD EPYC).", "Our DFT code, RPA@r²SCAN dielectric matrix at one q-point with its ground state (36 atoms, 2 k-points, 1,771 empty bands, 150 eV screening cutoff): 56 s on 16 vCPUs (AMD EPYC).", "Our DFT code, DD-RSH-CAM single point (36 atoms, 12 k-points): 2.7 min on 16 vCPUs (AMD EPYC).", "Our DFT code, DD-RSH-CAM's screened stand-in single point with band energies (36 atoms, 12 k-points, bands at 4 k-points): 4.1 min on 16 vCPUs (AMD EPYC).", "Our DFT code, r²SCAN single point (36 atoms, 24 k-points): 8 s on 16 vCPUs (AMD EPYC).", "Our DFT code, HSE06 single point with band energies (36 atoms, 12 k-points, bands at 4 k-points): 3.2 min on 16 vCPUs (AMD EPYC).", "Our DFT code, r²SCAN single point with band energies (36 atoms, 60 k-points, bands at 4 k-points): 13 s on 16 vCPUs (AMD EPYC).", "Our DFT code, r²SCAN DFPT Γ-point phonons, permittivity and Born charges with their ground state (36 atoms, 24 k-points, further k-points of its own for the field's response): 1.7 min on 16 vCPUs (AMD EPYC).", "pydefect, finite-size charge corrections, 22 runs: 2 to 3 s each on 4 vCPUs, summing to 48 s.", "Its runs, timed or not, include those on the perfect crystal, and the semilocal search for the defect's structures."]}}